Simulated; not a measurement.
{"formula": "Sc2Ge2O7", "space_group": "Fd-3m", "property": "effective masses", "method": {"name": "r²SCAN without spin–orbit coupling or phonons, as the bare bands' conductivity masses, averaged over each edge's carriers at 300 K", "program": "The DFT code and BoltzTraP2 26.3.1", "known_error": "In our tests against HSE06 with spin–orbit coupling, r²SCAN's mean masses were 8% off for the electrons of 12 semiconductors and 13% off for the holes of nine, which were mostly too light."}, "notes": ["The distance to the next band is the least at one k-point, among the states within 0.1 eV of the edge.", "Coordinates of k are in the reciprocal axes of the conventional cell.", "The remaining notes are on the crystal's structure and ground state.", "The gap in r²SCAN is typically 20 to 30% too narrow, by our tests."], "structure": {"origin_choice": 2, "cell": {"a": 9.607}, "sites": [["Sc", "16c", 0, 0, 0], ["Ge", "16d", 0.5, 0.5, 0.5], ["O", "8a", 0.125, 0.125, 0.125], ["O", "48f", 0.4181, 0.125, 0.125]], "relaxed_in": "r²SCAN", "starting_structure": "a calculated one from the Materials Project"}, "values": {"electron_mass_mₑ": 2.4, "electron_density_of_states_mass_mₑ": 7.1, "effective_density_of_conduction_states_at_300_K_per_cm3": 4.7e+20, "conduction_bottom_at": "near k = (0.7, 0, 0)", "distance_to_the_next_conduction_band_eV": 0.0, "hole_mass_mₑ": 2.3, "hole_density_of_states_mass_mₑ": 11, "effective_density_of_valence_states_at_300_K_per_cm3": 8.7e+20, "valence_top_at": "near k = (0.67, 0.67, 0)", "distance_to_the_next_valence_band_eV": 0.0}, "ground_state": {"method": "r²SCAN", "program": "dft", "energy_above_hull_meV_per_atom": 0, "magnetic_order": "none"}, "run_times": {"this_property": ["r²SCAN single point with band energies, 3 runs (22 atoms, 4×4×4 k-mesh): from 5 s (bands at 2 k-points) to 7 s (bands at 19 k-points) on 4 vCPUs (AMD EPYC), summing to 19 s.", "r²SCAN single point with band energies, 4 runs (22 atoms, 4×4×4 k-mesh): from 7 s (bands at 88 k-points) to 30 s (bands at 320 k-points) on 16 vCPUs (AMD EPYC), summing to 69 s.", "BoltzTraP2, band interpolation and Boltzmann transport (22 atoms, 9 bands, 339 irreducible k-points): 10 s on 4 vCPUs (AMD EPYC).", "Together these used 20 vCPU-minutes."]}}